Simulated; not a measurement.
{"formula": "Y2Co3Ni", "space_group": "R-3m", "property": "orbital make-up of the electronic states", "method": {"name": "r²SCAN, with Löwdin's projections of the states", "program": "our DFT code", "known_error": "In our tests on 61 crystals, our DFT code and VASP agreed within 0.05 eV on a centre and 1 point on a share nine times in ten, but another choice of orbitals often changes a share by 10 to 60% of itself, and typically moves a centre by 0.1 eV, or by 0.3 for an early metal's d and 0.7 for a metal's p."}, "notes": ["Our DFT code projects the states on free atoms' orbitals, made orthogonal by Löwdin's method, and our own script averages over energy, so counts and shares are approximate.", "A shell's centre is the mean energy of the middle 80% of its filled states, over all its element's atoms, and its marks are the means around their 10% and 90% points. Its count includes its share of the bonds, so a formally empty shell has one too.", "Energies are from the Fermi level, and states are counted down to −12 eV, or −17 for Y 4d. A shell may have gaps between its marks, so its centre is a mean and needn't be a level. Weight in a distant band can pull a mark far out, and the centre too.", "Densities of states are of both spins, and are converged to about 5%, except beside narrow peaks and in dips. Those at the Fermi level are averaged over about 0.1 eV, so beside a steep edge they take in its tail.", "The rest of the states lies in shells that aren't named, such as most elements' outer s, or in no orbital, as between the atoms. Most metals' empty p shells aren't projected on, so their neighbours' counts and shares take in part of that weight.", "The d shell of Y is wide enough to take in part of the neighbours' states, so its weight in the filled states and at the Fermi level can be too high.", "The remaining notes are on the crystal's structure and ground state.", "r²SCAN puts the magnetic metals Cr, Fe and Co too low in energy beside many of their compounds, so one that has been made can seem unstable, most of all where that element is among its competing phases.", "r²SCAN can give a metal moments that are too large, or that the real one lacks, and can choose the wrong order."], "structure": {"cell": {"a": 4.932, "c": 13.248}, "sites": [["Y", "6c", 0, 0, 0.3806], ["Co", "9d", 0.5, 0, 0.5], ["Ni", "3a", 0, 0, 0]], "relaxed_in": "r²SCAN", "starting_structure": "a calculated one from the Alexandria database"}, "values": {"filled_shells": {"Y 4d": {"electrons_per_atom": 2.4, "centre_eV": -2.4, "lower_mark_eV": -4.5, "upper_mark_eV": -0.6}, "Co 3d": {"electrons_per_atom": 7.8, "centre_eV": -2.28, "lower_mark_eV": -3.8, "upper_mark_eV": -0.8}, "Ni 3d": {"electrons_per_atom": 8.9, "centre_eV": -1.84, "lower_mark_eV": -3.0, "upper_mark_eV": -0.8}}, "states_at_the_fermi_level_per_eV_per_atom": 0.3, "mean_states_per_eV_per_atom_in_ranges_from_the_fermi_level": {"−1.5 to 0 eV": 1.28, "−0.3 to 0 eV": 0.49, "0 to 0.3 eV": 0.39, "0 to 1.5 eV": 0.83}, "shares_at_the_fermi_level_percent": {"Co 3d": 42, "Y 4d": 26, "Ni 3d": 10, "the rest": 22}, "states_at_the_fermi_level_per_eV_per_atom_of_its_element": {"Y 4d": 0.23, "Co 3d": 0.25, "Ni 3d": 0.18}}, "ground_state": {"method": "r²SCAN", "program": "our DFT code", "energy_above_hull_meV_per_atom": 33, "magnetic_order": "ferromagnetic"}, "notes_on_the_results": {"notes": ["Within 1.5 eV of the Fermi level the density of states, per eV and atom and averaged over about 0.1 eV, is highest (2.50) at the lower end of that range. Within 1.5 eV of the Fermi level it is lowest (0.30) at the Fermi level."]}, "run_times": {"this_property": ["Our DFT code, r²SCAN single point with density of states (6 atoms, 9×9×9 k-mesh, 16×16×16 k-mesh for the density of states, spin-polarised): 35 s on 16 vCPUs (AMD EPYC)."]}}